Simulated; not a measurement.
{"title": "SnCl₂(g) + H* → SnHCl₂*, at a surface Ge atom next to Ge on H-covered Si(001)-2×1", "sort": "insertion in a surface bond", "process": "epitaxy on Si from the vapour, or its doping, pretreatment or contamination", "equation": "SnCl₂(g) + H* → SnHCl₂*", "surface": "H-covered Si(001)-2×1: rows of dimers, eight to a cell. Each dangling bond bears H. The site is the two atoms of one dimer (Ge and Ge), which each bear H. The step takes place at the first of those two atoms. In the equation, * marks a group on the surface.", "molecules": ["tin dichloride"], "series": [{"series": "insertion in a surface bond, as the reaction changes (crystal: Si; face: (001)-2×1; cover of the other sites: H; at a surface Ge atom next to Ge)", "what_changes": "the reaction", "here": "SnCl₂(g) + H* → SnHCl₂*"}, {"series": "insertion in a surface bond, as the site's atoms change (reaction: SnCl₂(g) + H* → SnHCl₂*; crystal: Si; face: (001)-2×1; cover of the other sites: H)", "what_changes": "the site's atoms", "here": "at a surface Ge atom next to Ge"}], "method": {"slab": "The slab has 7 atomic layers, and was built at the bulk's r²SCAN+rVV10 lattice constants. Its lowest two layers are held, as is the underside's ending of H. The top's reconstruction and cover were chosen, and weren't tested against others. For this record DFT relaxed all but the 64 held atoms of the slab's 160 (Ge₂Si₁₁₀H₄₈), in a periodic cell of 15.37 by 15.37 Å at 90° (2.36 nm²) that is 27.5 Å high. Any DFT that went into making the slab beforehand, as for its lattice constants, was done in our DFT code, another plane-wave PAW code.", "dft": "Plane-wave PAW DFT in VASP 6.6.1, with a cutoff of 500 eV, the single k-point (0.25, 0.25), Gaussian smearing of 0.02 eV and a dipole correction. Each gas is one molecule in a box, at the same cutoff. The PAW datasets are VASP's Cl_h, Ge_d, H_GW, Si and Sn_d, whose projectors are applied in real space on slabs. Structures were converged on r²SCAN+rVV10's own forces, to 0.03 eV/Å unless a doubt says otherwise, by our optimiser, in which a learned potential only chooses the next point. Each energy is then a single point from a fresh start, with its total moment held at a whole number. Where a closed shell on a slab had orbitals that polarise easily, or a narrow gap, a start with opposed moments was tried too, and a triplet if that won, if the gap was narrow or, in r²SCAN+rVV10, if one atom had filled and empty levels close together. A molecule with a small gap was tried at other total moments. Other methods began from r²SCAN+rVV10's moments, and on a slab kept an open shell's total. The lowest state is given, and that search can miss a lower one. The values in HSE06-D3(BJ), rev-vdW-DF2 and RPBE are such single points on r²SCAN+rVV10's structures, and not those methods' own minima or saddles. RPBE has no dispersion term, so can put a state that dispersion binds, as it does a large adsorbed molecule, far too high. Short launches in RPBE start each run, seed its spins, and print the charges of r²SCAN+rVV10's orbitals, which they then hold still. Their energies and forces, of which VASP can warn, aren't used.", "search": "Paths were searched with the potential PET-MAD (PET-MAD-S 1.6, learned from r²SCAN without spin), with D3(BJ) added. From 1 choice of reacting atoms it relaxed 112 poses with the bonds half made, tried to climb from 17 of them to saddles, and drove the bonds from 10 other starts, and found 23 paths, repeats included. 3 of the lowest paths were then tried in DFT. The record gives one that runs downhill from the gas if there is one, and otherwise the lowest, preferring those without side reactions. Each saddle has a negative curvature in DFT, and was followed down on both sides. A lower path, or another reaction altogether, may exist. Any barrier between the gas and the path's start wasn't searched for in DFT.", "clusters": "A value “on a cluster” is the slab's in HSE06-D3(BJ), plus the named method's less HSE06-D3(BJ)'s on H10Cl2Ge2Si2Sn, which is cut from each structure around the reacting atoms, with H on its 8 cut bonds. A gas is its own cluster. Those runs are PySCF's, all-electron and scalar-relativistic (X2C), with density fitting and no counterpoise correction. The functionals are in x2c-TZVPPall with added diffuse functions, and the VV10 and rVV10 terms are evaluated on densities that were converged without them. CCSD(T) is on restricted Hartree–Fock orbitals in x2c-TZVPPall, with a frozen core, and without the empty natural orbitals that MP2 and HSE06 hardly fill. MP2 adds those orbitals and the step to x2c-QZVPPall with diffuse functions, without extrapolating. Whatever the cluster leaves out, such as most of a molecule's binding by dispersion, stays the hybrid's. As a test of the cut, the change from r²SCAN+rVV10 to HSE06-D3(BJ) in the barrier differs by 0.00 eV between cluster and slab, or 0% of that value. In six other cases, ωB97M-V's values on a cluster lay a mean 0.07 eV (6%) from its values on the whole slab in our DFT code, mostly binding more, and 0.19 eV (25%) for one adsorption.", "zero_point_terms": "They are harmonic, from the vibrations of 9 atoms at and around the reacting bonds, with all the others held. Each is for r²SCAN+rVV10's own states, and needn't suit a method whose value is between others. DFT's are from central differences of 0.03 Å, which soften the turning of an X–H, so that a free H₂'s or HF's reads up to about 200i cm⁻¹. "}, "known_errors": ["This sort of step hasn't been checked against measurements. Where 17 of our saddles' energies from the gas were set against experiments, mostly for small molecules on silicon and metals, r²SCAN+rVV10 was off by 0.38 eV on average (70% of their mean size), and too low in 16. On the same structures the error was 0.30 eV (55%) in rev-vdW-DF2, 0.28 eV (51%) in RPBE. These checks, and any counts of repeated searches, are from calculations in our DFT code, another code. On our DFT code's structures for 81 cases, VASP's barriers and energies differed from that code's by a mean 0.016 eV in r²SCAN+rVV10 (1.4% of their mean size), by 0.009 eV or less in HSE06-D3(BJ) and RPBE (under 1%), and by 0.031 eV in rev-vdW-DF2 (3%). In the 38 quickest of 64 cases that were repeated whole, r²SCAN+rVV10's values differed by a median 0.013 eV (1%). But three of those searches ended with another path or site, and had values up to fourfold, or 1.5 eV, apart.", "In 94 random steps of this kind, a second search with two to four times the tries found a path more than 0.1 eV lower, or one with no barrier, in 6, where barriers averaged 1.0 eV. Six slower ones hadn't ended, and neither search can find a mechanism that wasn't among its routes.", "In our DFT code, a finer k-mesh moved barriers and reaction energies by under 0.01 eV on average (under 1%), and by 0.17 eV at most.", "Energies are electronic ones, extrapolated to no smearing, with no zero-point, thermal or entropy terms and no spin–orbit coupling. They hold for this slab and coverage, and the slab's size wasn't varied for this case."], "reacting_bonds": {"site_and_mechanism": "the Sn atom enters the Ge–H bond", "bonds_to_form": ["Sn161–Ge11", "Sn161–H159"], "bonds_to_break": ["Ge11–H159"]}, "outcome": "One saddle was found on the path.", "values": [{"quantity": "barrier", "definition": "The energy of the saddle less that of the path's start.", "eV": {"r²SCAN+rVV10": 1.39, "CCSD(T) on a cluster": 1.52, "HSE06-D3(BJ)": 1.43, "rev-vdW-DF2": 1.36, "RPBE": 1.24, "ωB97M-V on a cluster": 1.54}, "agreement": "The slab's 3 methods with dispersion span 0.07 eV, or 5% of r²SCAN+rVV10's value.", "zero_point_term_to_add_eV": {"r²SCAN+rVV10": -0.05}}, {"quantity": "saddle's energy from the gas", "definition": "The energy of the saddle less that of the reactants apart. It's negative where the saddle lies below the gas's level.", "eV": {"r²SCAN+rVV10": 0.72, "CCSD(T) on a cluster": 0.83, "HSE06-D3(BJ)": 0.61, "rev-vdW-DF2": 0.74, "RPBE": 1.54, "ωB97M-V on a cluster": 0.84}, "agreement": "The slab's 3 methods with dispersion agree on the sign, and span 0.13 eV, or 18% of r²SCAN+rVV10's value. RPBE, without dispersion, has the same sign as r²SCAN+rVV10.", "zero_point_term_to_add_eV": {"r²SCAN+rVV10": -0.04}}, {"quantity": "reverse barrier", "definition": "The energy of the saddle less that of the path's end.", "eV": {"r²SCAN+rVV10": 1.39, "CCSD(T) on a cluster": 1.53, "HSE06-D3(BJ)": 1.45, "rev-vdW-DF2": 1.19, "RPBE": 1.45, "ωB97M-V on a cluster": 1.56}, "agreement": "The slab's 3 methods with dispersion span 0.26 eV, or 19% of r²SCAN+rVV10's value.", "zero_point_term_to_add_eV": {"r²SCAN+rVV10": -0.05}}, {"quantity": "largest rise", "definition": "Each method's own largest rise from one state to a later one, between the reactants and the products, among the states that it calculated. In r²SCAN+rVV10 it's from the path's start to the saddle.", "eV": {"r²SCAN+rVV10": 1.39, "CCSD(T) on a cluster": 1.52, "HSE06-D3(BJ)": 1.43, "rev-vdW-DF2": 1.36, "RPBE": 1.54, "ωB97M-V on a cluster": 1.54}, "agreement": "The slab's 3 methods with dispersion span 0.07 eV, or 5% of r²SCAN+rVV10's value.", "zero_point_term_to_add_eV": {"r²SCAN+rVV10": -0.05}}, {"quantity": "adsorption energy", "definition": "The energy of the path's start less that of the reactants apart. It's negative where the gas binds, before it reacts. Only places near the reacting sites were searched.", "eV": {"r²SCAN+rVV10": -0.67, "CCSD(T) on a cluster": -0.69, "HSE06-D3(BJ)": -0.82, "rev-vdW-DF2": -0.63, "RPBE": 0.3, "ωB97M-V on a cluster": -0.7}, "agreement": "The slab's 3 methods with dispersion agree on the sign, and span 0.19 eV, or 28% of r²SCAN+rVV10's value. RPBE, without dispersion, has the opposite sign to r²SCAN+rVV10.", "zero_point_term_to_add_eV": {"r²SCAN+rVV10": 0.01}}, {"quantity": "reaction energy", "definition": "The energy of the path's end less that of the reactants apart. It's negative where the step releases energy. The product is the minimum in which this path ends, and may not be the lowest.", "eV": {"r²SCAN+rVV10": -0.67, "CCSD(T) on a cluster": -0.7, "HSE06-D3(BJ)": -0.84, "rev-vdW-DF2": -0.45, "RPBE": 0.1, "ωB97M-V on a cluster": -0.71}, "agreement": "The slab's 3 methods with dispersion agree on the sign, and span 0.39 eV, or 58% of r²SCAN+rVV10's value. RPBE, without dispersion, has the opposite sign to r²SCAN+rVV10.", "zero_point_term_to_add_eV": {"r²SCAN+rVV10": 0.01}}], "rate_constants": {"about": "log₁₀ of rates in s⁻¹ over one saddle at one site, by harmonic transition-state theory. Each takes its method's energies, and r²SCAN+rVV10's quantum vibrations of the atoms that the zero-point terms cover, with those under 50 cm⁻¹ raised to that. The spread is that of the methods with dispersion. It isn't the whole error, since tunnelling, other paths, anharmonic motion and the other atoms' entropy are left out. None is given where a barrier is too low for the theory, or from a molecule that the method binds by under 3kT. They haven't been checked against measurements, and aren't rates of growth or etching.", "tables": [{"of": "From the gas over the saddle. It's for a free site and an ideal gas at 1 Torr, and holds while adsorbed molecules mostly desorb again. None is given where they would mostly fill the site.", "rates": [{"celsius": 400, "log10_per_second": {"r²SCAN+rVV10": -4.4, "CCSD(T) on a cluster": -5.2, "HSE06-D3(BJ)": -3.5, "rev-vdW-DF2": -4.5, "RPBE": -10.5, "ωB97M-V on a cluster": -5.3}, "spread_in_decades": 1.8}, {"celsius": 600, "log10_per_second": {"r²SCAN+rVV10": -3.0, "CCSD(T) on a cluster": -3.6, "HSE06-D3(BJ)": -2.3, "rev-vdW-DF2": -3.0, "RPBE": -7.7, "ωB97M-V on a cluster": -3.6}, "spread_in_decades": 1.3}, {"celsius": 800, "log10_per_second": {"r²SCAN+rVV10": -2.0, "CCSD(T) on a cluster": -2.5, "HSE06-D3(BJ)": -1.5, "rev-vdW-DF2": -2.1, "RPBE": -5.9, "ωB97M-V on a cluster": -2.6}, "spread_in_decades": 1.1}, {"celsius": 1000, "log10_per_second": {"r²SCAN+rVV10": -1.4, "CCSD(T) on a cluster": -1.8, "HSE06-D3(BJ)": -0.9, "rev-vdW-DF2": -1.4, "RPBE": -4.6, "ωB97M-V on a cluster": -1.8}, "spread_in_decades": 0.9}]}, {"of": "From the path's start over the saddle. The molecule can desorb instead, so this doesn't rank gases by how readily they react.", "rates": [{"celsius": 400, "log10_per_second": {"r²SCAN+rVV10": 2.7, "CCSD(T) on a cluster": 1.8, "HSE06-D3(BJ)": 2.5, "rev-vdW-DF2": 2.9, "RPBE": null, "ωB97M-V on a cluster": 1.6}, "spread_in_decades": 1.3}, {"celsius": 600, "log10_per_second": {"r²SCAN+rVV10": 5.1, "CCSD(T) on a cluster": 4.3, "HSE06-D3(BJ)": 4.9, "rev-vdW-DF2": 5.2, "RPBE": null, "ωB97M-V on a cluster": 4.2}, "spread_in_decades": 1.0}, {"celsius": 800, "log10_per_second": {"r²SCAN+rVV10": 6.5, "CCSD(T) on a cluster": 6.0, "HSE06-D3(BJ)": 6.4, "rev-vdW-DF2": 6.7, "RPBE": null, "ωB97M-V on a cluster": 5.9}, "spread_in_decades": 0.8}, {"celsius": 1000, "log10_per_second": {"r²SCAN+rVV10": 7.6, "CCSD(T) on a cluster": 7.1, "HSE06-D3(BJ)": 7.4, "rev-vdW-DF2": 7.7, "RPBE": null, "ωB97M-V on a cluster": 7.0}, "spread_in_decades": 0.7}]}, {"of": "Backwards from the path's end over the saddle.", "rates": [{"celsius": 400, "log10_per_second": {"r²SCAN+rVV10": 2.7, "CCSD(T) on a cluster": 1.7, "HSE06-D3(BJ)": 2.3, "rev-vdW-DF2": 4.2, "RPBE": 2.3, "ωB97M-V on a cluster": 1.5}, "spread_in_decades": 2.7}, {"celsius": 600, "log10_per_second": {"r²SCAN+rVV10": 5.0, "CCSD(T) on a cluster": 4.2, "HSE06-D3(BJ)": 4.7, "rev-vdW-DF2": 6.2, "RPBE": 4.7, "ωB97M-V on a cluster": 4.1}, "spread_in_decades": 2.1}, {"celsius": 800, "log10_per_second": {"r²SCAN+rVV10": 6.5, "CCSD(T) on a cluster": 5.9, "HSE06-D3(BJ)": 6.3, "rev-vdW-DF2": 7.5, "RPBE": 6.3, "ωB97M-V on a cluster": 5.7}, "spread_in_decades": 1.8}, {"celsius": 1000, "log10_per_second": {"r²SCAN+rVV10": 7.5, "CCSD(T) on a cluster": 7.0, "HSE06-D3(BJ)": 7.3, "rev-vdW-DF2": 8.3, "RPBE": 7.3, "ωB97M-V on a cluster": 6.9}, "spread_in_decades": 1.4}]}]}, "notes": ["HSE06-D3(BJ)'s exact exchange is on VASP's coarser grid (PRECFOCK = Fast). "], "states": {"about": "All of these are r²SCAN+rVV10's, unless a key names another method. An atom's number is its place in the cell, and a bonded neighbour is any atom within about 1.3 times the sum of the covalent radii, which at a saddle can be a mere contact. Energies count from the surface before the step, with any arriving gas far away. An imaginary wavenumber is from DFT's curvature along a direction that the optimiser's model gave, so its size is roughly a lower limit. Stiff vibrations are the harmonic ones above 1300 cm⁻¹, of the atoms around the reacting bonds alone. A slab's gap and edges are those of the whole thin slab at its k-points, surface states and underside included, so they aren't the material's own. Those points omit Γ, so they can overstate even the slab's gap, and serve only to compare states. Where a molecule has no bound empty level, its LUMO is a state of its box. The dipole is the whole cell's, and is positive where its positive end is on top. Bader's charges are left out where their basins were doubtful, and on a slab with covalent bonds between like atoms, where their signs can mislead. Hirshfeld's are on another scale, and are usually several times smaller. ", "in_order": [{"state": "the surface before the step", "is": "a minimum", "lengths_Å": {"Ge11–H159": 1.54}, "stiff_vibrations_per_cm": [2061, 2067], "bonded_neighbours_Å": {"Ge11": "H159 1.54, Si23 2.39, Si27 2.39, Ge12 2.49", "H159": "Ge11 1.54"}, "hirshfeld_charges_e": {"Ge11": 0.06, "H159": -0.06}, "gap_eV": {"r²SCAN+rVV10": 1.99, "HSE06-D3(BJ)": 2.42}, "band_edges_from_the_vacuum_eV": {"r²SCAN+rVV10": {"highest_filled": -5.38, "lowest_empty": -3.39}, "HSE06-D3(BJ)": {"highest_filled": -5.62, "lowest_empty": -3.2}}, "dipole_e_Å": 0.21}, {"state": "the arriving gas", "is": "a molecule of SnCl₂", "bonded_neighbours_Å": {"Sn161": "Cl163 2.37, Cl162 2.37"}, "hirshfeld_charges_e": {"Sn161": 0.47}, "homo_lumo_gap_eV": {"r²SCAN+rVV10": 3.51, "HSE06-D3(BJ)": 4.14}}, {"state": "the path's start", "is": "a minimum", "energy_eV": -0.67, "lengths_Å": {"Sn161–Ge11": 3.56, "Sn161–H159": 2.05, "Ge11–H159": 1.61}, "stiff_vibrations_per_cm": [1762, 2061], "bonded_neighbours_Å": {"Ge11": "H159 1.61, Si27 2.39, Si23 2.39, Ge12 2.48", "H159": "Ge11 1.61, Sn161 2.05", "Sn161": "H159 2.05, Cl163 2.41, Cl162 2.42"}, "hirshfeld_charges_e": {"Ge11": 0.07, "H159": -0.09, "Sn161": 0.4}, "gap_eV": {"r²SCAN+rVV10": 1.91, "HSE06-D3(BJ)": 2.36}, "dipole_e_Å": 0.31}, {"state": "the saddle", "is": "a saddle", "energy_eV": 0.72, "lengths_Å": {"Sn161–Ge11": 2.74, "Sn161–H159": 1.89, "Ge11–H159": 2.12}, "angles_deg": {"H159–Ge11–Sn161": 44, "Ge11–H159–Sn161": 86}, "imaginary_wavenumber_per_cm": 253, "stiff_vibrations_per_cm": [1344, 2073], "bonded_neighbours_Å": {"Ge11": "Si27 2.37, Si23 2.37, Ge12 2.56, Sn161 2.74", "H159": "Sn161 1.89", "Sn161": "H159 1.89, Cl163 2.38, Cl162 2.38, Ge11 2.74"}, "hirshfeld_charges_e": {"Ge11": 0.07, "H159": -0.11, "Sn161": 0.29}, "gap_eV": {"r²SCAN+rVV10": 1.24, "HSE06-D3(BJ)": 1.67}, "dipole_e_Å": -0.3}, {"state": "the path's end", "is": "a minimum", "energy_eV": -0.67, "lengths_Å": {"Sn161–Ge11": 2.6, "Sn161–H159": 1.72, "Ge11–H159": 3.84}, "stiff_vibrations_per_cm": [1884, 2084], "bonded_neighbours_Å": {"Ge11": "Si23 2.39, Si27 2.39, Ge12 2.50, Sn161 2.60", "H159": "Sn161 1.72", "Sn161": "H159 1.72, Cl163 2.35, Cl162 2.35, Ge11 2.60"}, "hirshfeld_charges_e": {"Ge11": -0.02, "H159": -0.07, "Sn161": 0.4}, "gap_eV": {"r²SCAN+rVV10": 1.99, "HSE06-D3(BJ)": 2.42}, "dipole_e_Å": -0.32}]}, "structures": {"about": "Positions in Å of the reacting groups and the atoms that hold them, with the vacuum along +z. The slab is periodic in its plane, so two bonded atoms may be printed a cell apart. The minima and saddles are r²SCAN+rVV10's.", "the path's start": "Ge11 8.48 7.69 14.91; Ge12 10.95 7.69 14.97; Si23 7.78 5.71 13.78; Si27 7.78 9.67 13.78; H159 8.12 7.68 16.48; Sn161 6.85 7.69 18.08; Cl162 5.70 9.51 16.99; Cl163 5.70 5.85 17.02", "the saddle": "Ge11 8.33 7.69 14.83; Ge12 10.88 7.69 15.04; Si23 7.77 5.68 13.70; Si27 7.77 9.70 13.70; H159 6.33 7.69 15.50; Sn161 7.04 7.70 17.25; Cl162 5.68 9.57 17.83; Cl163 5.68 5.83 17.83", "the path's end": "Ge11 8.39 7.69 14.97; Ge12 10.88 7.69 15.02; Si23 7.78 5.71 13.76; Si27 7.79 9.65 13.74; H159 6.04 8.65 17.85; Sn161 7.56 7.99 17.42; Cl162 9.15 9.41 18.42; Cl163 7.73 5.98 18.62"}, "run_times": ["relaxations with the learned potential PET-MAD and D3(BJ) (160 atoms): 36 s on 8 vCPUs (AMD EPYC).", "search for the step's paths with the learned potential PET-MAD and D3(BJ) (163 atoms): 2,238 s on 16 vCPUs (AMD EPYC).", "single points of a molecule or a capped cluster in HSE06-D3(BJ), ωB97M-V, r²SCAN+rVV10, in a triple-zeta basis, in PySCF, 5 runs (3 to 17 atoms): 37 to 201 s each on 8 vCPUs (AMD EPYC, Intel Xeon).", "CCSD(T) of a molecule or a capped cluster in a triple-zeta basis, with MP2 in a quadruple-zeta one, in PySCF, 2 runs (3 to 14 atoms): 41 to 210 s each on 8 vCPUs (AMD EPYC, Intel Xeon).", "CCSD(T) of a molecule or a capped cluster in a triple-zeta basis, with MP2 in a quadruple-zeta one, in PySCF, 3 runs (17 atoms): 1,189 to 1,812 s each on 16 vCPUs (AMD EPYC, Intel Xeon)."]}